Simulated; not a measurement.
{"formula": "C9H16O5S", "space_group": "P2_1", "property": "band gap under pressure", "method": {"name": "r²SCAN+rVV10, from cells of slightly less and more volume with the shape and atoms relaxed, at 0 K", "program": "dft", "known_error": "In our tests of r²SCAN on nine mostly stiff crystals without moments, the gap's dE/d ln V was on average 1.0 eV from the measured one and its dE/dP 7 meV per GPa, though a soft crystal's error per GPa can be many times that."}, "notes": ["Its molecules, chains or layers are only weakly bound to one another, so the modulus, and any slope per GPa, is rough.", "The remaining notes are on the crystal's structure and ground state.", "In a crystal of molecules, the gap in r²SCAN+rVV10 was typically 35 to 45% narrower than by G₀W₀ in our tests."], "values": {"gap_slope_with_pressure_meV_per_GPa": 73.4, "gap_slope_with_log_volume_eV": -1.07, "least_direct_gap_slope_with_log_volume_eV": -1.15, "hydrostatic_bulk_modulus_GPa": 14.6}, "structure": {"cell": {"a": 8.876, "b": 5.759, "c": 10.423, "beta": 106.34}, "sites": [["C", "2a", 0.0793, 0.016, 0.2712], ["C", "2a", 0.1459, 0.1189, 0.4097], ["C", "2a", 0.2036, 0.8312, 0.2725], ["C", "2a", 0.2046, 0.7437, 0.1354], ["C", "2a", 0.2456, 0, 0.7387], ["C", "2a", 0.2579, 0.9078, 0.6062], ["C", "2a", 0.2879, 0.6486, 0.6087], ["C", "2a", 0.3242, 0.1024, 0.4354], ["C", "2a", 0.344, 0.5866, 0.1432], ["H", "2a", 0.0372, 0.4409, 0.7426], ["H", "2a", 0.019, 0.1369, 0.0854], ["H", "2a", 0.0606, 0.4819, 0.1303], ["H", "2a", 0.1017, 0.2929, 0.4205], ["H", "2a", 0.1429, 0.9238, 0.7605], ["H", "2a", 0.1805, 0.6809, 0.3296], ["H", "2a", 0.184, 0.5548, 0.6161], ["H", "2a", 0.2071, 0.8893, 0.0685], ["H", "2a", 0.2277, 0.3049, 0.9782], ["H", "2a", 0.2332, 0.1885, 0.733], ["H", "2a", 0.3163, 0.5952, 0.518], ["H", "2a", 0.3485, 0.9527, 0.8199], ["H", "2a", 0.3513, 0.4477, 0.216], ["H", "2a", 0.3883, 0.26, 0.4261], ["H", "2a", 0.387, 0.6033, 0.6939], ["H", "2a", 0.4511, 0.6893, 0.176], ["O", "2a", 0.0574, 0.6286, 0.0816], ["O", "2a", 0.076, 0.1921, 0.1757], ["O", "2a", 0.1153, 0.9622, 0.5045], ["O", "2a", 0.3493, 0.9381, 0.3407], ["O", "2a", 0.3798, 0.0295, 0.5685], ["S", "2a", 0.3437, 0.4586, 0.9837]], "relaxed_in": "r²SCAN+rVV10", "starting_structure": "a measured one from the Crystallography Open Database"}, "ground_state": {"method": "r²SCAN+rVV10", "program": "dft", "energy_above_hull_meV_per_atom": 184, "band_gap_eV": 5.25, "magnetic_order": "none"}, "notes_on_the_results": {"notes": ["With 2% less and more volume (steps of 0.02 in ln V), and the shape and atoms relaxed, the pressure changes by +0.32 and −0.26 GPa, which is a bulk modulus of 14.6 GPa. Each 1% of volume changes a by 0.47%, b by 0.36% and c by 0.22%, and the angles too.", "The r²SCAN+rVV10 gap changes by +21 meV when squeezed and by −22 meV when stretched, so dE/d ln V is −1.07 eV and dE/dP is 73.4 meV per GPa.", "The least direct gap changes by +23 meV when squeezed and by −23 meV when stretched, so its dE/d ln V is −1.15 eV and its dE/dP is 78.7 meV per GPa.", "The remaining notes are on the crystal's structure and ground state.", "Its volume ends 5% smaller than in the measured structure from which it began. The calculation leaves out thermal and zero-point expansion."]}, "run_times": {"this_property": ["r²SCAN+rVV10 relaxation in a fixed cell, 9 runs (62 atoms, 80 k-points): from 41 s (1 step) to 3.0 min (9 steps) on 16 vCPUs (Intel Xeon), summing to 15 min.", "r²SCAN+rVV10 single point with band energies, 3 runs (62 atoms, 24 k-points, bands at 41 k-points): 20 to 29 s each on 16 vCPUs, summing to 73 s.", "Together these used 4.3 vCPU-hours."]}}